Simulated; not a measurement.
{"formula": "MgCu2Zn4", "space_group": "I4/mmm", "property": "optical response and colour of a metal", "method": {"name": "r²SCAN", "program": "dft", "known_error": "In our tests on 21 metals, its reflectance near 633 nm missed the measured one by 4 percentage points in the median, but by 19 to 28 in copper, TiN and AuAl₂, and in an earlier test by 38 in VN."}, "notes": ["The spectrum is that of independent particles, without local fields or spin–orbit coupling. The free electrons' damping isn't calculated, but taken as 0.1 eV. The transitions between bands are smeared by 0.1 eV, and their lifetimes, which would smooth peaks and dips, are left out.", "A reflectance is a flat surface's at normal incidence, and the colour is that of its mirror reflection in daylight. They and ε are means over polarisations. The film is free-standing and has that mean ε, and the sunlight is AM1.5G. The sphere is far smaller than the wavelength, and a value for a range is a mean over photon energy.", "r²SCAN puts the filled d bands of Cu too high, so any transitions from them begin too low, in a true metal by some tenths of an eV.", "The lowest plasmon is taken as the first energy at which ε₁ rises through zero with an ε₂ under 2, or under 5 if that zero is sharp. The strongest peak of energy loss can lie far higher. Over 8 eV ε₁ often grazes zero, so the plasmon can be many eV wide, and another zero could have counted. Its energy hasn't been tested against measurement."], "structure": {"cell": {"a": 6.366, "c": 4.902}, "sites": [["Mg", "2a", 0, 0, 0], ["Cu", "4d", 0, 0.5, 0.25], ["Zn", "8h", 0.3044, 0.3044, 0]], "relaxed_in": "r²SCAN", "starting_structure": "a calculated one from the Alexandria database"}, "values": {"unscreened_plasma_energy_of_free_electrons_eV": 7.31, "least_unscreened_plasma_energy_over_polarisations_eV": 6.05, "polarisation_of_plasmon_and_onset": "across c", "lowest_plasmon_eV": 12.09, "interband_onset_eV": null, "reflectance_percent": {"450 nm": 68, "550 nm": 71, "633 nm": 77, "650 nm": 77}, "permittivity_at_633_nm": {"ε1": -22, "ε2": 21}, "interband_ε2": {"0.5 eV": 67, "0.75 eV": 40, "1 eV": 40, "1.25 eV": 36, "1.5 eV": 29, "2 eV": 19, "3 eV": 13, "5 eV": 4.2}, "plasmonic_quality_−ε1/ε2_at_633_nm": 1.0, "colour_CIELAB": {"L*": 88, "a*": 3, "b*": 3, "C*": 4}, "sunlight_absorbed_by_an_opaque_piece_percent": 24, "daylight_through_a_10_nm_film_percent": 21, "width_of_hyperbolic_range_eV": 0.0, "absorption_of_a_small_sphere_in_water_um2_per_um3": {"400 to 700 nm": 11, "700 to 1350 nm": 2.7}, "mean_interband_ε2_from_800_to_2500_nm": 39}, "ground_state": {"method": "r²SCAN", "program": "dft", "energy_above_hull_meV_per_atom": 82, "magnetic_order": "none"}, "notes_on_the_results": {"notes": ["The free electrons' plasma energy is 7.31 eV (7.9 across c and 6.1 along c). The plasmon is given for light polarised across c, where the crystal conducts best. With the transitions between bands, the lowest plasmon lies at 12.09 eV, where that polarisation's ε₁ rises through zero and ε₂, with the free electrons' part, is 0.85.", "For light polarised across c, the ε₂ of the transitions between bands is already over 1 at 0.3 eV, the lowest energy that is looked at, so no onset is given. A clear window, in which it stays under 1 just above the plasmon, is looked for only where the plasmon lies under 5 eV.", "At 633 nm, depending on the polarisation, it reflects 80% across c and 71% along c, a contrast of 8 points by the unrounded values.", "The absorption of a small sphere of it in water has no strong, clear peak between 0.5 and 5 eV, but rises to 110 μm² per μm³ by 5 eV. The sphere's plasmon needs ε₁ near −3.5 and a small ε₂."]}, "run_times": {"this_property": ["r²SCAN single point with independent-particle optics (7 atoms, 9×9×9 k-mesh, 82 bands, k·p interpolation between the k-points): 60 s on 4 vCPUs (AMD EPYC)."]}}